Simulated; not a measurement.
{"formula": "Na3Th(CO3)4", "space_group": "R32", "property": "relaxed structure and formation energy", "method": {"name": "r²SCAN", "program": "our DFT code", "known_error": "On oxides and halides in our tests, it missed measured formation enthalpies by 0.07 eV per atom and volumes by 1% on average. Its competing phases and elements may have used any of our builds. Put on one zero, their energies agreed within 0.13 meV per atom in nine of ten, but about one magnetic run in fifty ended in another state."}, "notes": ["A learned potential took the relaxation's first steps, and DFT finished it. No distortion of lower symmetry was looked for, except any that an order of spins or orbitals brings, so the crystal may be unstable against one.", "The values with spin–orbit coupling rest on a further run, with no atom moved and the spins started along c. All the others leave it out. In our tests on ThN and ThTe, the coupling raised the formation energy by 0.01 eV per atom in our DFT code, but by 0.06 and 0.03 in VASP.", "The hull is built from a list of measured and predicted phases of these elements, in the same method. Most of those were relaxed by a learned potential and then loosely by DFT, which in a few left the potential's cell as it was.", "In our tests the cohesive energies of Th to Cm missed by up to 1 eV per atom.", "A label such as C1 counts that element's sites, in the structure's order.", "The formation energy is relative to bcc Na, fcc Th, graphite and O₂ molecules.", "Our list of phases has no other structure of this formula, so none was compared.", "Thorium has no stable isotope, so this crystal is radioactive.", "r²SCAN can choose the wrong magnetic order, or give one to a crystal that really has none."], "caution": "Some of these results are doubtful; see the notes after them.", "structure": {"cell": {"a": 9.872, "c": 8.771}, "sites": [["Na", "9d", 0.5299, 0, 0], ["Th", "3a", 0, 0, 0], ["C", "3b", 0, 0, 0.5], ["C", "9e", 0.4716, 0, 0.5], ["O", "9e", 0.5982, 0, 0.5], ["O", "9e", 0.8722, 0, 0.5], ["O", "18f", 0.0059, 0.2018, 0.8429]], "relaxed_in": "r²SCAN", "before_relaxation": {"source": "a calculated one from the Alexandria database", "space_group": "R32", "cell": {"a": 10.017, "c": 8.969}, "sites": [["Na", "9d", 0.5249, 0, 0], ["Th", "3a", 0, 0, 0], ["C", "3b", 0, 0, 0.5], ["C", "9e", 0.4784, 0, 0.5], ["O", "9e", 0.6043, 0, 0.5], ["O", "9e", 0.8727, 0, 0.5], ["O", "18f", 0.0131, 0.2025, 0.8452]]}}, "values": {"formation_energy_eV_per_atom": -1.953, "energy_above_hull_meV_per_atom": 69, "cohesive_energy_eV_per_atom": 5.64, "band_gap_eV": 0.78, "gap_is_direct": false, "least_direct_gap_eV": 0.8, "density_g_per_cm3": 3.64, "volume_Å3_per_atom": 12.34, "magnetic_order": "ferromagnetic", "kind_of_order_is_decided_in_this_method": false, "net_moment_μB_per_formula_unit": 1.0, "formation_energy_with_spin_orbit_eV_per_atom": -1.953, "band_gap_with_spin_orbit_eV": 0.78, "dimensions_of_bonding": 3, "is_polar": false, "nearest_neighbours_Å": {"C–O": 1.25, "Na–O": 2.31, "Th–O": 2.4}, "neighbours": {"Na": "6 O (4 at 2.31 and 2 at 2.35 Å) [NaO₆ octahedron, angles 72 to 112°]", "Th": "6 O at 2.40 Å [distorted ThO₆ trigonal prism]", "C1": "3 O at 1.26 Å", "C2": "3 O (1 at 1.25 and 2 at 1.31 Å)", "O1 and O2": "1 C at 1.25 to 1.26 Å and 2 Na at 2.31 Å", "O3": "1 C at 1.31 Å, 1 Na at 2.35 Å and 1 Th at 2.40 Å"}, "shortest_distances_of_other_pairs_Å": {"Na–Na": 3.74}, "lowest_mixture_of_other_formulas": [{"formula": "Th(CO3)2", "space_group": "C2/c", "share_of_atoms": 0.45, "formation_energy_eV_per_atom": -2.382, "structure_is_by_analogy": true}, {"formula": "Na2CO3", "space_group": "C2/m", "share_of_atoms": 0.3, "formation_energy_eV_per_atom": -1.875, "structure_is_from": "the Materials Project"}, {"formula": "Na2C2O5", "space_group": "P-1", "share_of_atoms": 0.225, "formation_energy_eV_per_atom": -1.72, "structure_is_from": "our own calculations"}, {"formula": "O2", "space_group": "C2/m", "share_of_atoms": 0.025, "formation_energy_eV_per_atom": -0.028, "structure_is_from": "the Materials Project"}], "energy_above_that_mixture_meV_per_atom": 69}, "notes_on_the_results": {"notes": ["Through its 6 O, Na shares edges with 2 Na, and corners with 2 Th and 6 C. Through its 6 O, Th shares corners with 6 Na and 6 C. Through its 3 O, C1 shares corners with 6 Na. Through its 3 O, C2 shares corners with 4 Na and 2 Th.", "The magnetic order is undecided, since the lowest states are too close to rank with confidence.", "The band gap is indirect, from a point near k = (0, 0, 1) to a point near k = (0.25, 0.5, 0.5). Both edges of the gap belong to the minority spin. The least direct gap within one spin lies at the zone-boundary point k = (0.5, 0.5, 0). Here k is in the reciprocal axes of the conventional cell.", "Where a spin is spread over several atoms, as here, the gap in r²SCAN was typically about half of HSE06's in our tests."]}, "run_times": {"relaxation_and_ground_state": ["The learned potential PET-MAD, first guess at the structure, which DFT may not use (20 atoms): 10 s on 4 vCPUs (AMD EPYC).", "Our DFT code, r²SCAN single point, 5 runs (20 atoms): from 14 s (54 k-points, light settings) to 36 s (54 k-points, spin-polarised, light settings) on 4 vCPUs (Intel Xeon), summing to 2.1 min.", "Our DFT code, r²SCAN single point, 7 runs (spin-polarised): from 13 s (20 atoms, 160 k-points) to 42 s (40 atoms, 32 k-points, light settings) on 16 vCPUs (Intel Xeon), summing to 3.2 min.", "Our DFT code, r²SCAN relaxation (20 atoms, 100 k-points, spin-polarised, 7 steps): 26 s on 16 vCPUs (Intel Xeon).", "Our DFT code, r²SCAN single point with band energies, 3 runs (20 atoms, spin-polarised): from 17 s (54 k-points, bands at 15 k-points) to 27 s (160 k-points, bands at 34 k-points) on 16 vCPUs (Intel Xeon), summing to 68 s.", "Our DFT code, r²SCAN+SOC single point with band energies (20 atoms, 54 k-points, bands at 15 k-points): 35 s on 16 vCPUs (Intel Xeon).", "Together these used 95 vCPU-minutes."]}}